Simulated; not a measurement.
{"formula": "GdRhSi3", "space_group": "I4mm", "property": "Mössbauer parameters", "of": {"nucleus": "155Gd"}, "method": {"name": "r²SCAN", "program": "dft", "known_error": "In our tests its isomer shifts missed 17 measured ones by 0.02 mm/s on average, of a range of 0.7."}, "notes": ["The parameters are for atoms at rest. Velocities are for the γ ray of 86.5 keV. The coupling is eQVzz, for the ground level's tabulated quadrupole moment Q of +1270 mb (Stone, IAEA, INDC(NDS)-0833, 2021).", "The isomer shift is against a source in SmPd₃, from the density at the nucleus by a straight line that is fitted to the measured shifts of 17 sites. Thirteen of those sites are in closely related silicides, and none is in an oxide. In our tests on three metals, Vzz was 0.4 to 1.6 times the measured one.", "Spin–orbit coupling is left out, which can move the gradients at and beside Gd. In our tests it moved some heavy elements' by next to nothing, and Bi's in Bi₂Se₃ by over half.", "The gradients are those of the magnetic state, whose order, uneven filling of the orbitals or slight distortion can give a site a gradient or an asymmetry that the structure's symmetry forbids.", "The remaining notes are on the crystal's structure and ground state.", "r²SCAN can choose the wrong magnetic order in a metal."], "values": {"sites": {"Gd": {"isomer_shift_mm_per_s": 0.64, "quadrupole_coupling_mm_per_s": 1.79, "Vzz_1e21_V_per_m2": 4.06, "asymmetry": 0, "Vzz_axis": "along c (towards a neighbouring Rh)"}}}, "structure": {"cell": {"a": 4.169, "c": 9.785}, "sites": [["Gd", "2a", 0, 0, 0], ["Rh", "2a", 0, 0, 0.3446], ["Si", "2a", 0, 0, 0.5826], ["Si", "4b", 0, 0.5, 0.2336]], "relaxed_in": "r²SCAN", "starting_structure": "a calculated one from the Open Quantum Materials Database"}, "ground_state": {"method": "r²SCAN", "program": "dft", "energy_above_hull_meV_per_atom": 0, "magnetic_order": "antiferromagnetic"}, "notes_on_the_results": {"notes": ["No hyperfine field is given, since in our tests at Eu and Gd its contact part was 3 to 8 times the whole measured field."]}, "run_times": {"this_property": ["r²SCAN single point with electric field gradients, 2 runs (10 atoms, spin-polarised): 31 s (1,152 k-points) and 54 s (2,352 k-points) on 16 vCPUs (AMD EPYC)."]}}